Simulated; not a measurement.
{"formula": "LiBa2N", "space_group": "P4_2/nmc", "property": "surface energy and work function", "of": {"face": "(0 0 1)", "termination": "Li, with Ba at 1.67 Å beneath it as cut"}, "method": {"name": "r²SCAN+rVV10 on a slab", "program": "dft", "known_error": "In our r²SCAN tests on four faces of Fe and Ni, work functions were 0.25 to 1.0 eV too low, and Fe's mean surface energy matched measurement; other magnets' are untested."}, "notes": ["The slab was started in the crystal's magnetic order, and no other was tried at the face.", "The surface stress is rough: in our test on one face of a metal, it went from 0.8 to 1.9 N/m with the mesh and the thickness.", "Layers, chains or molecules can stay where the learned potential left them, with forces under the limit, so the outer atoms' moves are unsure.", "The cut breaks no bond between nearest neighbours.", "The slab is bare and stoichiometric. A learned potential (PET-OMat) chose its cut and starting positions, from which r²SCAN+rVV10 relaxed it. A reconstruction may have been missed, and no other thickness was tried.", "The remaining notes are on the crystal's structure and ground state.", "r²SCAN+rVV10 can give a metal moments that are too large, or that the real one lacks, and can choose the wrong order."], "caution": "Some of these results are doubtful; see the notes after them.", "structure": {"origin_choice": 2, "cell": {"a": 8.051, "c": 15.969}, "sites": [["Li", "8g", 0.25, 0.5226, 0.0362], ["Ba", "8g", 0.25, 0.028, 0.641], ["Ba", "8g", 0.25, 0.5164, 0.3346], ["N", "8g", 0.25, 0.0022, 0.1615]], "relaxed_in": "r²SCAN+rVV10", "starting_structure": "a calculated one from the Materials Project", "slab": {"atoms": 32, "thickness_A": 16.0, "surface_cell": {"a": 8.05, "b": 8.05, "gamma": 90.0}}}, "values": {"surface_energy_J_per_m2": 0.42, "cleavage_energy_meV_per_A2": 52.1, "work_function_eV": 3.29, "tensile_surface_stress_averaged_over_directions_N_per_m": -0.1, "outer_atoms_move_out_from_slab_middle_A": {"Li": -0.02}}, "ground_state": {"method": "r²SCAN+rVV10", "program": "dft", "energy_above_hull_meV_per_atom": 37, "magnetic_order": "ferromagnetic", "kind_of_order_is_decided_in_this_method": false}, "notes_on_the_results": {"notes": ["Those differ slightly, which adds to the error of any difference between the runs, and can by itself fail a check.", "The final run, on a finer mesh than the relaxation's, leaves forces of up to 0.17 eV/Å, so the moves are rough.", "Another cut of this face gives 0.34 J/m².", "The remaining notes are on the crystal's structure and ground state.", "The magnetic order is undecided, since a rougher run with opposed spins, which are slight within the atomic spheres, ended near or below parallel spins and wasn't followed up."]}, "run_times": {"this_property": ["The learned potential PET-OMat, first guess at the structure, which DFT may not use (32 atoms): 10 s on 4 vCPUs (AMD EPYC).", "The learned potential PET-OMat, screening and relaxations of candidate slabs, 4 runs: from 76 s (at most 96 atoms, 1 face) to 10 min (at most 96 atoms, 12 faces) on 16 vCPUs (AMD EPYC), summing to 21 min.", "r²SCAN+rVV10 relaxation in a fixed cell, 5 runs (spin-polarised, cell with vacuum): from 2.7 min (32 atoms, 25 k-points, 4 steps) to 14 min (64 atoms, 15 k-points, 9 steps) on 16 vCPUs (AMD EPYC), summing to 26 min.", "r²SCAN+rVV10 single point, 7 runs (spin-polarised): from 1.8 min (32 atoms, 49 k-points, cell with vacuum) to 6.4 min (64 atoms, 28 k-points, cell with vacuum) on 16 vCPUs (AMD EPYC), summing to 30 min.", "r²SCAN+rVV10 single point, 2 runs (32 atoms, 49 k-points, spin-polarised, cell with vacuum): 5.6 to 33 min each on 16 vCPUs (AMD EPYC).", "Together these used 31 vCPU-hours.", "These runs were for 5 cuts of its faces together."]}}